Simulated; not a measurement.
{"formula": "PuSbCl6", "space_group": "R-3", "property": "magnetic ground state among collinear orders", "method": {"name": "r²SCAN+rVV10", "program": "dft", "known_error": "On compounds of Ce, Yb and the actinides in our tests, it told rightly whether a magnet has a net moment or is an antiferromagnet in 29 of 41, and gave moments to 30 of 43 that have no magnetic order."}, "notes": ["The moments are spins alone, and a site's is that within a sphere whose radius is about 0.4 of its atom's shortest bond.", "The values with spin–orbit coupling rest on a further run, with no atom moved and the spins started along c. All the others leave it out. A small change in an actinide's spin doesn't show that the coupling matters little.", "A partly filled 5f shell has several states in r²SCAN, and a calculation can end in one that is up to 0.1 eV per atom above the lowest, with another gap and another ranking of the magnetic orders.", "The moments on plutonium are the spins alone, without the orbital moment, which opposes the spin and is usually as large or larger. The real moments on plutonium, and their order, may be quite different, or they may vanish. With five 5f electrons plutonium's real moment is about 1 μB at most, and with six it is zero, so a larger spin here doesn't mean a larger real moment.", "r²SCAN puts the filled 5f levels of plutonium too high and the empty ones too low, so the real gap may be much wider than r²SCAN's, as it was by 1.5 to 2 eV in our tests of three dioxides.", "With spin–orbit coupling a gap in r²SCAN+rVV10 is usually too narrow, so it needn't be nearer the real one than the gap without."], "caution": "Some of these results are doubtful; see the notes after them.", "values": {"magnetic_order": "ferromagnetic", "kind_of_order_is_decided_in_this_method": false, "net_moment_μB_per_formula_unit": 5.0, "magnetisation_T": 0.26, "site_moments_μB": {"Pu": 4.71}, "with_spin_orbit": {"sizes_of_spin_moments_μB": {"Pu": 4.54}, "net_spin_moment_μB_per_formula_unit": 4.85}, "without_it_on_the_same_k_points": {"sizes_of_spin_moments_μB": {"Pu": 4.71}, "net_spin_moment_μB_per_formula_unit": 5.0}, "list_of_orders_from_another_structure_or_filling": [{"order": "spins opposed in half of the Pu–Pu pairs at 6.50 Å and all at 7.20 Å", "energy_meV_per_magnetic_atom": -2.0}, {"order": "spins opposed in none of the Pu–Pu pairs at 6.50 Å and all at 7.20 Å", "energy_meV_per_magnetic_atom": -1.4}, {"order": "spins opposed in half of the Pu–Pu pairs at 6.50 Å and half at 7.20 Å", "energy_meV_per_magnetic_atom": -0.3}, {"order": "parallel spins", "energy_meV_per_magnetic_atom": 0}, {"order": "spins opposed in all of the Pu–Pu pairs at 6.50 Å and half at 7.20 Å", "energy_meV_per_magnetic_atom": 0.6}]}, "structure": {"cell": {"a": 6.509, "c": 18.473}, "sites": [["Pu", "3a", 0, 0, 0], ["Sb", "3b", 0, 0, 0.5], ["Cl", "18f", 0.0052, 0.3248, 0.2486]], "relaxed_in": "r²SCAN+rVV10", "starting_structure": "a calculated one from the Alexandria database"}, "ground_state": {"method": "r²SCAN+rVV10", "program": "dft", "energy_above_hull_meV_per_atom": 93}, "notes_on_the_results": {"notes": ["By their coarse meshes of k-points, the list's energies can be several meV off.", "The runs in the list of orders had another structure, spin state or filling of the orbitals than the ground state, so their energies don't measure the coupling of its spins.", "The magnetic order is undecided, since the lowest states are too close to rank with confidence. One of them has opposed spins and no net moment, and the values are for another.", "This is the lowest state found from 11 collinear starts. The list's distances and energies, per Pu, are from rougher runs with fewer k-points, on one structure close to the final one. With the two compared states relaxed and with the full k-points, the best other state (spins opposed in all of the pairs at 6.50 Å and half at 7.20 Å) lies 0.2 meV per Pu higher.", "Parallel spins gain 287 meV per Pu on leaving the crystal's symmetry, under which the electrons share a degenerate level's orbitals equally. That comes from filling some of those orbitals rather than others, together with the distortion, and mostly from the filling if the atoms hardly move.", "Spin–orbit coupling, which the search of orders leaves out, splits an f shell's levels by itself, so the real crystal may gain nothing by distorting.", "A distortion to a lower symmetry strains the crystal by up to 0.5%, which is averaged out in the structure that is given. Before that averaging, Pu has 6 Cl (4 at 2.72 and 2 at 2.74 Å)."]}}